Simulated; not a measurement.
{"material": "amorphous SiO₂/largely crystalline HfO₂ with an oxide layer of Lu", "family": "dipole layers between amorphous silica and largely crystalline hafnia", "design": {"dopant": "Lu", "codopant": null, "share": 50}, "added_cations_1e14_per_cm2": {"Lu": 7.26}, "method": "Learned potentials made this structure. NEP89 quenched the two films, and PET-MAD relaxed them, and then, with every mass set to 25 u, melted the middle of the stack at 5000 K, held it at 3200 K for 4.5 ps, cooled it to 1400 K in 9 ps and then to 100 K, and relaxed it. r²SCAN at 500 eV (PAW, Γ point, dipole correction) then relaxed it for up to 12 steps, towards 0.12 eV/Å. Atoms tagged 0 stayed where the potentials put them, and those tagged 2 moved as one body. The undoped stacks' and crystalline oxides' values were calculated beforehand in the DFT code, with the same PAW files. A threshold shift is the vacuum step of a blank, which is the same stack with a layer of HfO₂, less this stack's.", "check_against_measurements": "This method missed its check: for six elements, differences between mean shifts were 0.32 V off, where 0.25 was allowed and predicting no change gives 0.44. That supports a large change's direction, and not its size. The other quantities are unchecked. No measured shift was compared for Lu.", "limits": "There is no silicon channel, gate metal or fixed charge, and the layer was put at the interface by hand. The potentials have no explicit long-range electrostatics. PET-MAD's energies favour large dipoles more than r²SCAN's do, so it probably exaggerates differences between layers. The slab's free faces can set its gap. The melt's height is fixed by an assumed volume for each oxide, which the added thickness mostly repeats.", "note": "This is one small glass. Its step scatters from glass to glass by 0.6 to 1.2 V, depending on the layer, so only the mean of many is a prediction. A state's shares are as the DFT code divides it among the atoms, and another division would give other shares.", "zero_of_the_shifts": "The blank only adds HfO₂ to HfO₂, which should shift nothing, yet its vacuum step lies 0.26 ± 0.05 V from that of the stack with no layer, for an unknown cause. So the zero of these shifts is unsure by about that much, and those from the blank were mostly more negative than the measured ones. This layer's mean shift is negative from the blank and positive from the stack with no layer, so the calculation doesn't show which way it moves a threshold.", "threshold_shift_of_all_cells_V": {"mean": -0.252, "standard_error": 0.076, "cells": 128, "mean_from_the_stack_with_no_layer": 0.013}, "r2SCAN": {"vacuum_step_hafnia_less_silica_eV": -2.449, "slab_gap_eV": 3.842, "highest_filled_state_shares": {"O": 0.89, "Si": 0.02, "Hf": 0.0, "Lu": 0.08}, "lowest_empty_state_shares": {"O": 0.43, "Si": 0.0, "Hf": 0.54, "Lu": 0.03}, "threshold_shift_V": 0.505, "largest_force_left_eV_per_angstrom": 0.093, "dopants": {"Lu": {"effective_coordination_number": 4.67, "oxygen_bond_angstrom": 2.177, "share_of_its_oxygens_on_Si": 0.68, "share_of_its_oxygens_on_Hf": 0.39}}, "Si_O_Si_bridges": 39, "oxygens_on_one_Si": 18, "O_O_bonds": 0}, "structure_from_the_learned_potentials": {"cell_angstrom": [10.5, 10.5, 29.0], "elements": "O O O O O Si Si O Si Si Si Si O O O O O O Si O O O Si O Si Si O Si Si O O O O O O Si O O O O Si O O O O Si Si Si O O O Si Si Si O O O O O O O Si O O O Si O O Si Si O O Hf Hf O Hf Hf O Hf O O O O O Hf O O O O Hf O O Hf Hf Hf Hf Hf O Hf O O Hf Hf O O O O O O O O Hf O O Hf O Hf O O O O O Hf O O Hf O O O O O Hf O O O O Hf O Hf O O O Hf O Lu O Lu O O Lu O O Lu O O Lu Lu O O O Lu O O Lu", "tags": "11100010101011010011110001001100010111001110101101010011110111000111000021212112221112111112212111112221211122222222222121111112212221112112122211111111111111111111", "positions_angstrom": [[7.448, 0.787, 9.668], [1.58, 7.848, 9.884], [5.275, 3.535, 14.372], [3.056, 2.138, 5.194], [9.836, 2.84, 7.487], [6.588, 8.017, 8.443], [0.174, 4.692, 13.496], [6.633, 6.939, 7.239], [2.522, 9.219, 9.891], [5.746, 5.693, 6.751], [4.564, 4.764, 13.551], [9.728, 3.36, 5.932], [9.326, 9.638, 10.405], [0.129, 8.76, 12.76], [7.892, 8.933, 8.289], [1.69, 10.451, 10.577], [4.562, 0.267, 6.361], [6.863, 2.815, 7.427], [9.304, 9.176, 11.951], [2.328, 2.588, 10.999], [7.177, 2.556, 11.72], [5.547, 9.058, 12.781], [1.737, 2.535, 6.027], [1.404, 1.349, 7.104], [3.181, 6.99, 6.607], [1.937, 6.422, 9.169], [0.522, 5.616, 8.436], [4.098, 9.515, 7.228], [9.691, 1.191, 13.332], [3.343, 0.096, 12.814], [2.936, 9.624, 8.379], [5.341, 8.984, 8.117], [10.031, 4.957, 6.057], [0.068, 1.609, 12.045], [1.696, 6.51, 6.206], [1.176, 1.457, 10.855], [3.833, 8.968, 10.815], [3.58, 5.633, 14.53], [3.284, 7.019, 8.241], [5.412, 4.876, 8.113], [0.147, 9.519, 16.547], [0.365, 1.903, 9.563], [5.882, 5.526, 12.947], [1.871, 3.975, 6.796], [2.857, 8.014, 14.749], [6.883, 3.196, 5.832], [2.214, 6.532, 14.81], [2.306, 4.167, 11.368], [3.531, 8.483, 6.105], [2.471, 5.256, 10.168], [0.426, 2.668, 5.072], [4.516, 9.982, 11.952], [5.512, 3.273, 8.227], [0.095, 1.511, 8.059], [8.32, 7.906, 12.262], [9.097, 5.14, 13.442], [0.858, 4.464, 12.049], [0.891, 6.158, 13.956], [6.562, 4.777, 5.702], [5.347, 0.652, 11.203], [8.531, 2.048, 14.135], [8.498, 10.194, 9.09], [9.449, 0.382, 7.961], [4.343, 6.039, 6.027], [8.344, 2.953, 5.224], [6.435, 1.666, 10.605], [5.591, 2.748, 9.723], [3.571, 4.358, 12.348], [0.892, 5.282, 6.897], [4.426, 1.811, 5.985], [4.299, 2.592, 7.408], [5.72, 2.302, 5.137], [7.446, 1.794, 23.498], [0.431, 2.851, 19.806], [2.193, 0.65, 23.918], [9.138, 0.29, 18.633], [3.945, 1.801, 23.498], [7.701, 9.243, 18.101], [0.335, 8.011, 19.861], [2.19, 5.904, 23.926], [0.443, 3.054, 21.919], [9.193, 8.344, 23.867], [5.891, 9.507, 20.092], [0.48, 3.593, 14.571], [4.045, 2.627, 19.788], [5.698, 0.65, 23.921], [4.779, 3.35, 17.994], [5.825, 6.147, 16.431], [0.159, 4.012, 18.108], [7.436, 2.8, 19.808], [9.204, 1.715, 20.087], [0.441, 5.579, 22.111], [3.941, 7.054, 23.496], [7.175, 7.621, 16.795], [9.194, 9.712, 22.389], [5.679, 5.112, 18.336], [7.442, 8.243, 19.905], [6.75, 6.785, 18.808], [9.256, 5.446, 18.554], [2.781, 1.399, 15.135], [9.191, 5.902, 23.928], [0.442, 1.797, 23.499], [5.694, 9.715, 22.393], [2.208, 1.636, 20.026], [5.693, 5.906, 23.925], [0.255, 0.702, 14.422], [7.723, 8.483, 15.081], [2.246, 4.151, 19.985], [7.446, 0.329, 22.1], [5.692, 3.092, 23.873], [9.194, 3.089, 23.881], [2.192, 9.718, 22.389], [2.19, 8.345, 23.861], [0.442, 8.305, 21.908], [7.444, 7.051, 23.498], [0.442, 0.332, 22.103], [9.193, 4.461, 22.406], [7.452, 3.052, 21.919], [5.689, 8.346, 23.867], [3.908, 0.818, 18.213], [3.944, 8.306, 21.909], [1.986, 9.298, 20.074], [2.103, 5.014, 18.046], [0.086, 9.144, 18.162], [1.637, 10.206, 16.602], [5.826, 0.073, 18.26], [0.78, 6.402, 18.843], [7.448, 8.301, 21.911], [3.942, 5.578, 22.112], [9.361, 0.059, 16.493], [3.946, 0.332, 22.105], [5.693, 4.466, 22.403], [2.195, 3.092, 23.873], [5.661, 4.238, 20.244], [9.25, 4.21, 20.295], [7.574, 4.194, 18.298], [0.441, 7.053, 23.495], [9.091, 6.945, 19.945], [2.079, 0.163, 18.659], [9.192, 0.645, 23.919], [9.196, 9.488, 20.261], [7.445, 5.578, 22.112], [2.19, 4.465, 22.402], [3.945, 3.054, 21.916], [4.35, 2.326, 16.035], [5.971, 0.83, 16.186], [4.064, 7.318, 16.574], [7.493, 1.336, 18.279], [2.014, 6.271, 16.391], [9.433, 7.383, 14.118], [3.853, 6.054, 18.303], [2.483, 3.399, 16.94], [1.037, 2.173, 15.973], [5.724, 1.616, 19.98], [8.806, 6.485, 16.873], [7.344, 3.721, 13.346], [2.046, 10.007, 14.236], [0.168, 8.402, 15.461], [0.43, 1.354, 18.256], [8.677, 10.44, 12.886], [7.61, 0.136, 15.091], [6.454, 7.373, 9.892], [5.331, 8.82, 17.194], [6.321, 7.389, 11.895]]}, "structure_after_r2SCAN": {"cell_angstrom": [10.5, 10.5, 29.0], "elements": "O O O O O Si Si O Si Si Si Si O O O O O O Si O O O Si O Si Si O Si Si O O O O O O Si O O O O Si O O O O Si Si Si O O O Si Si Si O O O O O O O Si O O O Si O O Si Si O O Hf Hf O Hf Hf O Hf O O O O O Hf O O O O Hf O O Hf Hf Hf Hf Hf O Hf O O Hf Hf O O O O O O O O Hf O O Hf O Hf O O O O O Hf O O Hf O O O O O Hf O O O O Hf O Hf O O O Hf O Lu O Lu O O Lu O O Lu O O Lu Lu O O O Lu O O Lu", "tags": "11100010101011010011110001001100010111001110101101010011110111000111000021212112221112111112212111112221211122222222222121111112212221112112122211111111111111111111", "positions_angstrom": [[7.496, 0.756, 9.691], [1.625, 7.822, 9.918], [5.433, 3.357, 14.351], [3.056, 2.138, 5.194], [9.836, 2.84, 7.487], [6.588, 8.017, 8.443], [0.41, 4.588, 13.582], [6.633, 6.939, 7.239], [2.571, 9.193, 9.891], [5.746, 5.693, 6.751], [4.743, 4.602, 13.526], [9.728, 3.36, 5.932], [9.389, 9.586, 10.388], [0.3, 8.65, 12.706], [7.892, 8.933, 8.289], [1.75, 10.422, 10.591], [4.562, 0.267, 6.361], [6.863, 2.815, 7.427], [9.461, 9.089, 11.92], [2.445, 2.549, 10.922], [7.275, 2.53, 11.714], [5.693, 8.937, 12.687], [1.737, 2.535, 6.027], [1.404, 1.349, 7.104], [3.181, 6.99, 6.607], [1.958, 6.404, 9.174], [0.522, 5.616, 8.436], [4.098, 9.515, 7.228], [9.898, 1.095, 13.35], [3.482, -0.063, 12.843], [2.936, 9.624, 8.379], [5.341, 8.984, 8.117], [10.031, 4.957, 6.057], [0.22, 1.6, 12.07], [1.696, 6.51, 6.206], [1.268, 1.438, 10.826], [3.917, 8.947, 10.756], [3.777, 5.451, 14.536], [3.284, 7.019, 8.241], [5.412, 4.876, 8.113], [0.399, 9.343, 16.613], [0.389, 1.871, 9.571], [6.086, 5.383, 12.998], [1.871, 3.975, 6.796], [3.107, 7.862, 14.83], [6.883, 3.196, 5.832], [2.455, 6.384, 14.879], [2.463, 4.113, 11.339], [3.531, 8.483, 6.105], [2.528, 5.227, 10.152], [0.426, 2.668, 5.072], [4.64, 9.89, 11.913], [5.512, 3.273, 8.227], [0.095, 1.511, 8.059], [8.48, 7.816, 12.256], [9.33, 5.03, 13.518], [1.066, 4.379, 12.127], [1.113, 6.059, 14.036], [6.562, 4.777, 5.702], [5.431, 0.638, 11.252], [8.74, 1.947, 14.164], [8.533, 10.169, 9.094], [9.449, 0.382, 7.961], [4.343, 6.039, 6.027], [8.344, 2.953, 5.224], [6.493, 1.654, 10.609], [5.63, 2.72, 9.72], [3.781, 4.281, 12.268], [0.892, 5.282, 6.897], [4.426, 1.811, 5.985], [4.299, 2.592, 7.408], [5.72, 2.302, 5.137], [7.748, 1.618, 23.561], [0.729, 2.685, 19.868], [2.495, 0.474, 23.98], [9.424, 0.127, 18.709], [4.247, 1.624, 23.561], [7.988, 9.075, 18.169], [0.617, 7.844, 19.921], [2.492, 5.728, 23.988], [0.744, 2.877, 21.982], [9.495, 8.167, 23.93], [6.187, 9.337, 20.166], [0.742, 3.506, 14.672], [4.345, 2.473, 19.837], [6.0, 0.474, 23.984], [5.14, 3.155, 18.034], [6.123, 5.991, 16.484], [0.45, 3.843, 18.169], [7.719, 2.631, 19.872], [9.496, 1.553, 20.157], [0.742, 5.403, 22.174], [4.243, 6.878, 23.558], [7.472, 7.467, 16.858], [9.496, 9.535, 22.452], [5.986, 4.941, 18.372], [7.731, 8.073, 19.965], [7.024, 6.617, 18.882], [9.551, 5.284, 18.625], [3.016, 1.234, 15.216], [9.493, 5.726, 23.991], [0.744, 1.62, 23.561], [5.996, 9.539, 22.455], [2.508, 1.477, 20.086], [5.995, 5.73, 23.988], [0.469, 0.612, 14.44], [7.984, 8.359, 15.151], [2.538, 3.994, 20.058], [7.747, 0.152, 22.163], [5.994, 2.916, 23.935], [9.496, 2.912, 23.944], [2.494, 9.541, 22.452], [2.492, 8.169, 23.924], [0.744, 8.129, 21.971], [7.746, 6.875, 23.56], [0.744, 0.156, 22.166], [9.494, 4.285, 22.469], [7.754, 2.875, 21.982], [5.991, 8.17, 23.93], [4.202, 0.652, 18.271], [4.246, 8.13, 21.972], [2.251, 9.151, 20.126], [2.389, 4.849, 18.106], [0.305, 8.928, 18.207], [1.889, 10.019, 16.685], [6.106, -0.098, 18.334], [1.08, 6.234, 18.929], [7.75, 8.124, 21.974], [4.244, 5.402, 22.175], [9.644, -0.072, 16.569], [4.248, 0.156, 22.168], [5.995, 4.29, 22.466], [2.497, 2.915, 23.936], [5.948, 4.078, 20.296], [9.554, 4.046, 20.365], [7.885, 4.028, 18.369], [0.743, 6.877, 23.558], [9.378, 6.78, 20.012], [2.38, 0.01, 18.71], [9.494, 0.469, 23.982], [9.486, 9.323, 20.332], [7.747, 5.402, 22.174], [2.492, 4.288, 22.464], [4.247, 2.878, 21.979], [4.618, 2.149, 16.082], [6.251, 0.659, 16.261], [4.347, 7.156, 16.628], [7.771, 1.166, 18.371], [2.274, 6.093, 16.458], [9.659, 7.292, 14.074], [4.151, 5.86, 18.346], [2.785, 3.199, 17.058], [1.276, 2.035, 16.044], [6.005, 1.454, 20.076], [9.083, 6.333, 16.968], [7.544, 3.619, 13.375], [2.248, 9.861, 14.305], [0.406, 8.296, 15.454], [0.714, 1.186, 18.337], [8.888, 10.34, 12.909], [7.898, 0.02, 15.148], [6.492, 7.348, 9.882], [5.599, 8.645, 17.304], [6.484, 7.241, 11.88]]}, "run_times": ["melt and quench of 2 cells with the learned potential PET-MAD, 64 runs (164 atoms): 2,737 to 4,659 s each on 4 vCPUs (AMD EPYC, Intel Xeon).", "r²SCAN relaxation, 128 runs (164 atoms): 130 to 1,307 s each on 16 vCPUs (AMD EPYC, Intel Xeon).", "HSE06 single point, 4 runs (164 atoms): 473 to 563 s each on 16 vCPUs (AMD EPYC)."]}